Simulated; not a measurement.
{"formula": "CsHfSe2F", "space_group": "P2_1/m", "property": "refractive index and optical absorption", "method": {"name": "r²SCAN+rVV10 by independent particles, moved to HSE06's gap, without excitons, local fields, phonons or spin–orbit coupling", "program": "dft", "known_error": "In our tests on 54 crystals with direct gaps over 1.2 eV, it missed the refractive index measured below the gap by 3% on average, while Abbe numbers were about a quarter too high, and absorption near the edge was often only half the measured."}, "notes": ["The onsets share the error of HSE06's gap. In our tests on 150 semiconductors to which it gave 1 to 4 eV, HSE06 missed the measured gap by 0.3 eV on average, and was up to about 1 eV too narrow in ionic ones.", "The remaining notes are on the crystal's structure and ground state.", "The gap in r²SCAN+rVV10 is typically 20 to 30% too narrow, by our tests."], "caution": "Some of these results are doubtful; see the notes after them.", "values": {"refractive_index_at_long_wavelengths": 2.28, "electronic_permittivity": 5.19, "refractive_index_at_589_nm": 2.53, "refractive_index_at_589_nm_by_polarisation": {"perpendicular to the bc plane": 2.11, "along c": 2.43, "along b": 2.97}, "birefringence_at_long_wavelengths": 0.5, "birefringence_at_589_nm": 0.854, "abbe_number": null, "onset_of_direct_absorption_at_1_per_μm_eV": 2.49, "onset_above_band_gap_eV": 0.27, "onset_of_direct_absorption_at_10_per_μm_eV": 2.59, "direct_absorption_at_589_nm_per_μm": 0, "efficiency_of_an_ideal_solar_cell_0.5_μm_thick_by_direct_absorption_percent": 11.8}, "structure": {"cell": {"a": 8.323, "b": 3.872, "c": 9.201, "beta": 110.03}, "sites": [["Cs", "2e", 0.1654, 0.25, 0.2874], ["Hf", "2e", 0.3478, 0.25, 0.8145], ["Se", "2e", 0.6187, 0.25, 0.3641], ["Se", "2e", 0.6884, 0.25, 0.987], ["F", "2e", 0.0962, 0.25, 0.7239]], "relaxed_in": "r²SCAN+rVV10", "starting_structure": "a guess, made by putting other elements into a known structure and scaling its cell"}, "ground_state": {"method": "r²SCAN+rVV10", "program": "dft", "energy_above_hull_meV_per_atom": 0, "magnetic_order": "none"}, "notes_on_the_results": {"notes": ["Every transition is moved up by 0.45 eV, which makes the least direct gap 2.22 eV, as in HSE06. That is also its band gap.", "The transition across r²SCAN+rVV10's least direct gap, at Γ, is forbidden or nearly so: its Kane energy 2|p|²/m is under 0.01 eV. The first transition at that point whose mean Kane energy is 1 eV or more lies 0.35 eV higher.", "Some polarisation reaches 1 per μm at 2.47 eV, and at 3.72 eV all of them do, a spread of 1.25 eV. The first polarisation lies at 7° from c and the last perpendicular to the bc plane, 83° apart.", "Up to 9 eV, the mean ε₂, smoothed by 0.1 eV, has 7 peaks, of which the lowest in energy and the most prominent are 3.8 at 3.0 eV, 4.7 at 4.0 eV, 4.9 at 4.7 eV and 5.3 at 7.5 eV.", "The mean index rises by 0.6116 from 656 to 486 nm, for an Abbe number of 2.5, which doesn't count, since the crystal absorbs at or near those wavelengths.", "Sunlight (AM1.5G) offers 10.3 mA/cm² above the band gap of 2.22 eV, of which a film 500 nm thick on a mirror, with no reflection at its front, absorbs 6.7. With only the radiative loss of a perfect absorber with that gap, a film's efficiency would be 11.8%.", "Spin–orbit coupling, which is left out, narrows the least direct gap by 0.10 eV, and may move the onsets by as much.", "The remaining notes are on the crystal's structure and ground state.", "The crystal's relaxation moved far from the starting structure."]}, "run_times": {"this_property": ["HSE06 single point with band energies (10 atoms, 48 k-points, bands at 3 k-points): 29 s on 16 vCPUs (Intel Xeon).", "r²SCAN+rVV10 single point with independent-particle optics (10 atoms, 60 k-points, 30-point k-mesh for the optics, 134 bands, k·p interpolation between the k-points): 70 s on 4 vCPUs (Intel Xeon).", "r²SCAN+rVV10 single point with independent-particle optics (10 atoms, 60 k-points, 1 k-point for the optics, 29 empty bands): 42 s on 4 vCPUs (Intel Xeon).", "Together these used 15 vCPU-minutes."]}}